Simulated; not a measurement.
{"formula": "Mg3PdIn2", "space_group": "Cmmm", "property": "electric field gradients and quadrupole couplings", "method": {"name": "r²SCAN", "program": "our DFT code", "known_error": "In our tests on 74 crystals, 83 quadrupole couplings of various elements lay typically 10% from the measured ones, and within 25% four times in five, though small ones can be far off."}, "notes": ["The gradients are for atoms at rest. Vzz is the tensor's principal value of largest size. A coupling is the size of eQVzz/h, for the isotope's tabulated quadrupole moment Q (Stone, IAEA, INDC(NDS)-0833, 2021). A site's number counts its element's sites in the structure's order.", "Spin–orbit coupling is left out, which can move the gradients at and beside In. In our tests it moved some heavy elements' by next to nothing, and Bi's in Bi₂Se₃ by over half.", "The gradient at Pd is what is left of large parts that cancel. In our repeats of gradients over 0.3 × 10²¹ V/m² that passed our other checks, our DFT code's and VASP's sizes differed by over a quarter at 3 of 36 sites of Pd and 12 of 55 of Pt."], "caution": "Some of these results are doubtful; see the notes after them.", "structure": {"cell": {"a": 4.596, "b": 13.839, "c": 7.605}, "sites": [["Mg", "4k", 0, 0, 0.2368], ["Mg", "8n", 0, 0.3223, 0.2053], ["Pd", "4i", 0, 0.1531, 0], ["In", "2b", 0.5, 0, 0], ["In", "2c", 0.5, 0, 0.5], ["In", "4j", 0, 0.1686, 0.5]], "relaxed_in": "r²SCAN", "starting_structure": "a calculated one from the Alexandria database"}, "values": {"sites": {"Mg1": {"Vzz_1e21_V_per_m2": -0.46, "asymmetry": 0.23, "isotope": "25Mg", "quadrupole_coupling_size_MHz": 2.2, "highest_NQR_line_MHz": 0.652}, "Mg2": {"Vzz_1e21_V_per_m2": 0.53, "asymmetry": 0.92, "isotope": "25Mg", "quadrupole_coupling_size_MHz": 2.57, "highest_NQR_line_MHz": 0.688}, "Pd": {"Vzz_1e21_V_per_m2": 1.98, "asymmetry": 0.27, "isotope": "105Pd", "quadrupole_coupling_size_MHz": 31.6, "highest_NQR_line_MHz": 9.35}, "In1": {"Vzz_1e21_V_per_m2": 6.56, "asymmetry": 0.21, "Vzz_axis": "along c", "isotope": "115In", "quadrupole_coupling_size_MHz": 122, "highest_NQR_line_MHz": 20.3}, "In2": {"Vzz_1e21_V_per_m2": 3.42, "asymmetry": 0.01, "Vzz_axis": "along b", "isotope": "115In", "quadrupole_coupling_size_MHz": 63.8, "highest_NQR_line_MHz": 10.6}, "In3": {"Vzz_1e21_V_per_m2": 1.18, "asymmetry": 0.97, "isotope": "115In", "quadrupole_coupling_size_MHz": 22.0, "highest_NQR_line_MHz": 3.38}}}, "ground_state": {"method": "r²SCAN", "program": "our DFT code", "energy_above_hull_meV_per_atom": 38, "magnetic_order": "none"}, "notes_on_the_results": {"notes": ["At In2, a coarser mesh of k-points changes the gradient by 8%.", "At In3, a coarser mesh of k-points changes the gradient by 22%.", "By Löwdin's projections, In1's p orbital along the axis of Vzz holds 0.98 electrons, and the two across it 1.15 each on average; In2's p orbital along the axis of Vzz holds 0.82 electrons, and the two across it 0.93 each on average; In3's p orbital along the axis of Vzz holds 0.84 electrons, and the two across it 0.99 each on average. These counts move charge from anions to cations, so they compare only between sites with like neighbours, and to about 0.03 electron. In our tests an imbalance of under 0.2 electron followed the gradient poorly.", "At Mg1, Mg2 and Pd, a coarser mesh of k-points may change the gradient by up to a quarter, or by 0.04 × 10²¹ V/m² where it is small.", "Where the asymmetry is near 1, Vzz's sign and axis say little.", "The remaining notes are on the crystal's structure and ground state.", "The crystal's relaxation began in space group C2/m with 12 atoms in the primitive cell, and ended within 0.03 Å of the higher symmetry of space group Cmmm."]}, "run_times": {"this_property": ["Our DFT code, r²SCAN single point with electric field gradients, 2 runs (12 atoms): 13 s (384 k-points) and 23 s (945 k-points) on 16 vCPUs (AMD EPYC).", "Our DFT code, r²SCAN single point (12 atoms, 384 k-points): 18 s on 16 vCPUs (AMD EPYC).", "Together these used 14 vCPU-minutes."]}}